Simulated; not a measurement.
{"formula": "Bi2OS2", "space_group": "P4/nmm", "property": "large polarons", "method": {"name": "r²SCAN+rVV10, by Fröhlich's model and Feynman's solution of it, from the band masses, the Born charges and the vibrations at Γ, with the response to a field in r²SCAN", "program": "dft", "known_error": "In our tests on six simple semiconductors and halides, the electrons' coupling lay within 20% of the value that follows from measurements in five (listed by Devreese, arXiv:cond-mat/0004497) and was half of it in CuCl (whose measured phonon we took from memory), and holes, edges of d or f bands and compounds of Pb, Bi or Po weren't tested."}, "notes": ["Spin–orbit coupling is left out. Where an edge is made of the levels of Bi, other than s levels, it can change that carrier's mass severalfold, and the other values change with the mass.", "Masses are in electron masses, at the polar phonons' energy from each band edge, and α is the Fröhlich coupling. The model leaves out short-range forces, which can trap a carrier whatever its α.", "Here k is in the reciprocal vectors of the cell that is given.", "The remaining notes are on the crystal's structure and ground state.", "The ground state's two gaps alone don't show whether spin–orbit coupling has inverted the bands.", "Without spin–orbit coupling, the gap in r²SCAN+rVV10 of a compound of Pb, Bi or Po can be far wider than the real one, as it is in PbTe and Bi₂Te₃.", "With spin–orbit coupling a gap in r²SCAN+rVV10 is usually too narrow, unless the bands are inverted, so it needn't be nearer the real one than the gap without."], "caution": "Some of these results are doubtful; see the notes after them.", "structure": {"origin_choice": 2, "cell": {"a": 3.948, "c": 13.913}, "sites": [["Bi", "2c", 0.25, 0.25, 0.0898], ["Bi", "2c", 0.25, 0.25, 0.6331], ["O", "2a", 0.75, 0.25, 0], ["S", "2c", 0.25, 0.25, 0.3924], ["S", "2c", 0.25, 0.25, 0.8129]], "relaxed_in": "r²SCAN+rVV10", "starting_structure": "a calculated one from the Materials Project"}, "values": {"electron_frohlich_coupling": 0.898, "electron_polaron_binding_meV": 28, "electron_polaron_mass_m_e": 0.31, "hole_frohlich_coupling": 0.804, "hole_polaron_binding_meV": 25, "hole_polaron_mass_m_e": 0.25, "mean_longitudinal_polar_phonon_meV": 32}, "ground_state": {"method": "r²SCAN+rVV10", "program": "dft", "energy_above_hull_meV_per_atom": 0, "magnetic_order": "none"}, "notes_on_the_results": {"notes": ["ε∞ is 13.56 and ε₀ is 135, and 1/ε∞ − 1/ε₀, as a mean over directions, is 0.0669. The longitudinal polar modes that screen most lie between 21 and 44 meV.", "Electrons, at a point near k = (0.47, 0, 0.02): the conductivity mass is 0.25, and α uses ⟨√m⟩² = 0.34. Summed over the polar modes, α is 0.90, and with a mean phonon of 31 meV the length √(ħ/2mω) is 18.8 Å. The polaron is bound by 28.4 meV, and its mass is 0.31. With the band's anisotropy, the coupling adds to the polaron's mass, to first order, as α = 1.29 would in a round band. By direction and band, the masses run from about 0.14 to 53 or more, so one mass stands for them only roughly.", "Holes, at a point near k = (0.47, 0, 0.02): the conductivity mass is 0.20, and α uses ⟨√m⟩² = 0.28. Summed over the polar modes, α is 0.80, and with a mean phonon of 31 meV the length √(ħ/2mω) is 20.8 Å. The polaron is bound by 25.4 meV, and its mass is 0.25. With the band's anisotropy, the coupling adds to the polaron's mass, to first order, as α = 1.15 would in a round band. By direction and band, the masses run from about 0.092 to 11 or more, so one mass stands for them only roughly.", "Each band within 0.12 eV of an edge is calculated out to 0.4 Å⁻¹ from it, and interpolated smoothly between the calculated directions. The conductivity mass is from the carriers' mean squared speed in those bands, by Boltzmann's weights. Their kT is set to two fifths of the phonons' energy, so that a parabolic band's current would be carried at that energy.", "For the coupling and the range of masses, a band is taken as a parabola in each direction, which understates α and the polaron's mass where it flattens further out. Where it doesn't reach the phonons' energy, the parabola is fitted where it comes nearest to that, and is rough. In the coupling, a split-off band counts by its Boltzmann factor at 300 K, or is left out if it's over 0.04 eV away and flat in some direction. A polaron's mass is the conductivity mass times the factor that Feynman's whole solution gives for the ellipsoid that best fits its band.", "With so narrow a calculated gap, ε∞ and a light band's mass can be far off, and the polarons' values with them.", "Spin–orbit coupling more than halves the gap in r²SCAN+rVV10, so these values, which leave it out, may be far off."]}, "run_times": {"this_property": ["r²SCAN+rVV10 finite-difference Γ-point phonons with their ground state, 2 runs (10 atoms): 2.6 min (128 k-points) and 3.5 min (400 k-points) on 16 vCPUs (AMD EPYC).", "r²SCAN DFPT permittivity and Born charges with their ground state (10 atoms, 128 k-points, 672-point k-mesh for the field's response in a reduced basis): 7.5 min on 16 vCPUs (AMD EPYC).", "r²SCAN+rVV10 single point with band energies, 2 runs (10 atoms, 50 k-points, bands at 197 k-points): 8 to 16 s each on 16 vCPUs (AMD EPYC).", "r²SCAN+rVV10 single point with band energies, 3 runs (10 atoms, 50 k-points): from 10 s (bands at 1 k-point) to 4.4 min (bands at 394 k-points) on 4 vCPUs, summing to 4.8 min.", "Together these used 4.0 vCPU-hours."]}}